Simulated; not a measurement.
{"formula": "Sr4Ca3MnO8", "space_group": "R-3m", "property": "electric field gradients and quadrupole couplings", "method": {"name": "r²SCAN+U (U = 1.7 eV on Mn)", "program": "dft", "known_error": "In our tests on 74 crystals, none a known magnet or with a U, 83 quadrupole couplings lay typically 10% from the measured ones, but small ones can be far off, and in four salts with nearly degenerate d orbitals Fe's Mössbauer splittings were mostly 1.6 to 3 times too large."}, "notes": ["The gradients are for atoms at rest. Vzz is the tensor's principal value of largest size. A coupling is the size of eQVzz/h, for the isotope's tabulated quadrupole moment Q (Stone, IAEA, INDC(NDS)-0833, 2021). A site's number counts its element's sites in the structure's order.", "The gradients are those of the magnetic state, whose order, uneven filling of the orbitals or slight distortion can give a site a gradient or an asymmetry that the structure's symmetry forbids. Where it makes a site's atoms differ, the largest is given. An NQR line leaves out the hyperfine field of that order, which would split it.", "The remaining notes are on the crystal's structure and ground state.", "In our tests on oxides of divalent Mn or Ni, the gap in r²SCAN with a U was mostly too narrow, by up to 1.8 eV.", "r²SCAN+U can choose the wrong magnetic order, or give one to a crystal that really has none."], "caution": "The crystal's structure or ground state is in some doubt; see the notes after the results.", "values": {"sites": {"Sr1": {"Vzz_1e21_V_per_m2": -3.34, "asymmetry": 0.0, "isotope": "87Sr", "quadrupole_coupling_size_MHz": 24.6, "highest_NQR_line_MHz": 4.11}, "Sr2": {"Vzz_1e21_V_per_m2": -4.49, "asymmetry": 0.37, "isotope": "87Sr", "quadrupole_coupling_size_MHz": 33.1, "highest_NQR_line_MHz": 5.46}, "Ca": {"Vzz_1e21_V_per_m2": 1.5, "asymmetry": 0.27, "isotope": "43Ca", "quadrupole_coupling_size_MHz": 1.48, "highest_NQR_line_MHz": 0.315}, "Mn": {"Vzz_1e21_V_per_m2": 0.95, "asymmetry": 0.0, "Vzz_axis": "along c", "isotope": "55Mn", "quadrupole_coupling_size_MHz": 7.56, "highest_NQR_line_MHz": 2.27}, "O1": {"Vzz_1e21_V_per_m2": -0.096, "asymmetry": 0.0, "isotope": "17O", "quadrupole_coupling_size_MHz": 0.059, "highest_NQR_line_MHz": 0.018}, "O2": {"Vzz_1e21_V_per_m2": 2.75, "asymmetry": 0.05, "isotope": "17O", "quadrupole_coupling_size_MHz": 1.7, "highest_NQR_line_MHz": 0.51}}}, "structure": {"cell": {"a": 6.975, "c": 17.125}, "sites": [["Sr", "3a", 0, 0, 0], ["Sr", "9e", 0.5, 0, 0], ["Ca", "9d", 0.5, 0, 0.5], ["Mn", "3b", 0, 0, 0.5], ["O", "6c", 0, 0, 0.2449], ["O", "18h", 0.1648, 0.8352, 0.5774]], "relaxed_in": "r²SCAN+U (U = 1.7 eV on Mn)", "starting_structure": "a calculated one from the Alexandria database"}, "ground_state": {"method": "r²SCAN+U", "program": "dft", "energy_above_hull_meV_per_atom": 62, "magnetic_order": "antiferromagnetic", "kind_of_order_is_decided_in_this_method": false}, "notes_on_the_results": {"notes": ["By Löwdin's projections, Mn's d orbitals hold 5.20 electrons, and dxy + dx²−y² − (dxz + dyz)/2 − dz² is 0.00, with z along the axis of Vzz. These counts move charge from anions to cations, so they compare only between sites with like neighbours, and to about 0.03 electron. A positive imbalance makes Vzz more positive, but uneven p orbitals, which aren't counted, often outweigh it.", "The remaining notes are on the crystal's structure and ground state.", "The magnetic order is undecided, since the lowest states are too close to rank with confidence.", "The gap depends on the order: in r²SCAN+U and on the same k-points, another state, with a net moment of 5.0 μB per formula unit, has a gap that is 0.13 eV narrower."]}, "run_times": {"this_property": ["r²SCAN+U single point with electric field gradients (32 atoms, 108 k-points, spin-polarised): 60 s on 16 vCPUs (AMD EPYC).", "r²SCAN+U single point (32 atoms, 108 k-points, spin-polarised): 74 s on 16 vCPUs (AMD EPYC).", "Together these used 36 vCPU-minutes."]}}